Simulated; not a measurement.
{"formula": "K4BiIn3O8", "space_group": "R-3m", "property": "effective masses", "method": {"name": "r²SCAN without spin–orbit coupling or phonons, as the bare bands' conductivity masses, averaged over each edge's carriers at 300 K", "program": "The DFT code and BoltzTraP2 26.3.1", "known_error": "In our tests against HSE06 with spin–orbit coupling, r²SCAN's mean masses were 8% off for the electrons of 12 semiconductors and 13% off for the holes of nine, which were mostly too light."}, "notes": ["A carrier's mass is the harmonic mean over directions.", "The distance to the next band is the least at one k-point, among the states within 0.1 eV of the edge.", "Spin–orbit coupling on its heavy atoms can change the masses markedly.", "The calculated cell is nearly 4 copies of a smaller one. That folds the bands, so the next band can be the same one, brought from another wavevector.", "The remaining notes are on the crystal's structure and ground state.", "The gap of an oxide of Zn, Cd, In or tetravalent Sn in r²SCAN is often half the real one."], "values": {"electron_mass_mₑ": 0.54, "electron_masses_by_direction_mₑ": {"in the ab plane": 0.5, "along c": 0.64}, "electron_density_of_states_mass_mₑ": 0.53, "effective_density_of_conduction_states_at_300_K_per_cm3": 9.8e+18, "distance_to_the_next_conduction_band_eV": 0.96, "hole_mass_mₑ": 2.2, "hole_masses_by_direction_mₑ": {"in the ab plane": 1.6, "along c": 6.4}, "hole_density_of_states_mass_mₑ": 7.8, "effective_density_of_valence_states_at_300_K_per_cm3": 5.4e+20, "distance_to_the_next_valence_band_eV": 1.52}, "structure": {"cell": {"a": 6.778, "c": 18.389}, "sites": [["K", "3a", 0, 0, 0], ["K", "9e", 0.5, 0, 0], ["Bi", "3b", 0, 0, 0.5], ["In", "9d", 0.5, 0, 0.5], ["O", "6c", 0, 0, 0.2287], ["O", "18h", 0.158, 0.842, 0.1035]], "relaxed_in": "r²SCAN", "starting_structure": "a calculated one from the Alexandria database"}, "ground_state": {"method": "r²SCAN", "program": "dft", "energy_above_hull_meV_per_atom": 48, "magnetic_order": "none"}, "run_times": {"this_property": ["r²SCAN single point with band energies, 2 runs (16 atoms, 50 k-points): 11 s (bands at 1 k-point) and 23 s (bands at 32 k-points) on 4 vCPUs (Intel Xeon).", "r²SCAN single point with band energies, 4 runs (16 atoms, 50 k-points): from 17 s (bands at 179 k-points) to 36 s (bands at 320 k-points) on 16 vCPUs (Intel Xeon), summing to 1.7 min.", "BoltzTraP2, band interpolation and Boltzmann transport (16 atoms, 2 bands, 428 irreducible k-points): 4 s on 4 vCPUs (AMD EPYC).", "Together these used 30 vCPU-minutes."]}}